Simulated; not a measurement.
{"subject": "Segregation of Mg in place of W to the (112)[1-10] symmetric tilt boundary of WSi2 (C11b)", "series": ["Guests in place of W at the (112)[1-10] symmetric tilt boundary of WSi2 (C11b), in which the guest changes", "Mg in place of W at the grain boundaries of WSi2 (C11b), in which the boundary changes"], "method": "Plane-wave PAW r²SCAN, at a cutoff of 330 eV, with no spin–orbit coupling, zero-point energy or entropy. The periodic cell has 168 sites and one guest for every 0.82 nm² of the boundary, 9.1 Å from its images. Its size is fixed, and its second boundary, whose atoms are held, is 14.1 Å away. The learned potential PET-MAD proposed forms at the boundary from 24 starts. r²SCAN relaxed 2 of those forms, mostly the likeliest to be lowest. The perfect crystal, in a cell of 81 sites, was searched likewise. Throughout, the perfect crystal included, the guest replaces one W atom. It may prefer another sort of site, which isn't compared here. A guest beside a vacancy wasn't tried, and a large one may lie lower there. Relaxations ran to 0.015 eV/Å, looser than the program's default, on 5 k-points with a Gaussian smearing of 0.25 eV. Each energy is a single point on 24 k-points, at a smearing of 0.15 eV, with a search for lower electronic states, extrapolated to no smearing. In those the program solves a few k-points and interpolates to the rest, which isn't its default, and the search's trials take a coarser mesh. The other cells' meshes are about as dense. The other methods are such single points on r²SCAN's lowest structures, scaled to their own volume of WSi2: PBEsol (330 eV, lengths × 0.9988) and RPBE (330 eV, lengths × 1.011). Neighbours are an element's atoms up to 1.25 times as far as its nearest. A Bader charge is left out where the program warned that the basins are ill-defined. A segregation energy is a form's energy less that of the guest's lowest form in the perfect crystal, so a negative one means that the boundary binds it. The perfect crystal's lowest form was also relaxed in r²SCAN in a cell of 432 sites. That changes its lowest energy by -0.18 eV in r²SCAN, -0.13 eV in PBEsol and -0.14 eV in RPBE, and the segregation energies count from there. Whether the guest would dissolve or precipitate isn't tested.", "known_errors": "In our tests on 6 cases in conducting compounds, twice the area moved the lowest segregation energy by 0.03 eV on average (3% of the mean size, and at most 0.05 eV), and the change in the work of separation by 0.02 eV on average (2% of the mean size, and at most 0.03 eV). Harder searches on other potentials found a form over 0.05 eV lower, in the bulk or at the boundary, in 1 of 20 random cases, and on the faces in 1 of 20. The wider cells were of NiAl, RuAl and TiN, the searches were in those, ZrN and TaN, and neither had a silicide or an antisite. In MoSi2 and WSi2 a defect's energy can converge slowly with the cell's size. So a weak binding's sign may differ at a lower coverage. ", "lab_check": "Too few measurements could be compared to pass or fail our segregation energies in conducting compounds. Against the only one, a loosely measured free energy in NiAl, r²SCAN bound the guest too strongly, by 438% of the measured size.", "clean_boundary": {"method": "r²SCAN", "crystal": "C11b", "disorientation_deg": 60.27, "energy_J_m2": 1.663, "excess_volume_A": 0.39, "work_of_separation_J_m2": 3.43, "roomiest_hole_radius_A": 2.3, "roomiest_hole_radius_in_the_bulk_A": 1.74, "repeat_in_coincidence_cells": 1, "found_by": "A search of 8,055 trials on interatomic potentials, ranked by the learned PET-MAD, varied the grains' slide, the boundary's number of atoms and its repeat, at the crystal's composition. r²SCAN relaxed the lowest candidates, and this is the lowest of those that ended soundly, or the simplest that ties with it. Another form lies within 3% of its energy."}, "in_the_perfect_crystal": [{"form": "in place of W", "r²SCAN": {"site_without_the_guest": {"neighbours": "10 Si at a mean 2.61 Å and 4 W at a mean 3.21 Å", "Voronoi_volume_A3": 13.4}, "guest_to_neighbours_A": {"Si": [2.64, 2.64, 2.67, 2.67, 2.67, 2.67, 2.67, 2.67, 2.67, 2.67], "W": [3.22, 3.22, 3.22, 3.22]}, "guest_Voronoi_volume_A3": 14.1, "largest_move_of_the_host_A": 0.07, "guest_Bader_charge_e": 1.63}}], "at_the_boundary": [{"form": "in place of W, on the plane (the roomiest site)", "such_places_per_nm2": 4.88, "r²SCAN": {"site_without_the_guest": {"neighbours": "10 Si at a mean 2.69 Å and 4 W at a mean 3.38 Å", "Voronoi_volume_A3": 15.7}, "guest_to_neighbours_A": {"Si": [2.63, 2.63, 2.77, 2.77, 2.78, 2.78, 2.78, 2.78, 2.82, 2.82], "W": [3.4, 3.4, 3.4, 3.4]}, "guest_Voronoi_volume_A3": 16.8, "largest_move_of_the_host_A": 0.14, "segregation_energy_eV": -1.27}}, {"form": "in place of W, 2.2 Å from the plane (the tightest site)", "such_places_per_nm2": 9.75, "r²SCAN": {"site_without_the_guest": {"neighbours": "9 Si at a mean 2.59 Å and 4 W at a mean 3.27 Å", "Voronoi_volume_A3": 14.6}, "guest_to_neighbours_A": {"Si": [2.52, 2.54, 2.66, 2.66, 2.68, 2.7, 2.7, 2.76, 2.77], "W": [3.21, 3.21, 3.31, 3.31]}, "guest_Voronoi_volume_A3": 15.8, "largest_move_of_the_host_A": 0.1, "segregation_energy_eV": -0.25}}], "lowest_form": {"segregation_energy_eV": {"r²SCAN": -1.27, "PBEsol": -1.2, "RPBE": -1.18}, "agreement": "The methods agree on the sign. In r²SCAN, PBEsol and RPBE the boundary binds the guest. They span 0.09 eV, or 7% of the largest."}, "cohesion": {"method": "The cell is parted at the weakest cut that was found for the clean boundary (others may be as weak) by 13 Å of vacuum, with a dipole correction, and relaxed. The change in the work of separation is the guest's energy on the faces less that in its lowest form at the boundary (Rice and Wang's measure), so a positive one strengthens it and a negative one embrittles it. This is ideal brittle parting, with no plasticity, and it matters only as far as the guest gathers there. r²SCAN relaxed 2 of the potential's forms on the faces.", "lab_check": "Too few measurements could be compared to pass or fail our changes to cohesion in conducting compounds. r²SCAN had the right sign for 0 of 2 guests that mechanical tests find to strengthen NiAl's boundaries, or for 2 of 2 with the guest left where the cut finds it. No other compound was checked.", "with_the_guest_in_its_lowest_form_on_or_just_under_either_face": {"form": "in place of W, 0.3 Å beneath the outermost plane of a face that ends in Si", "r²SCAN": {"site_without_the_guest": {"neighbours": "7 Si at a mean 2.55 Å and 2 W at a mean 3.15 Å"}, "guest_off_that_site_A": 0.64, "guest_to_neighbours_A": {"Si": [2.57, 2.57, 2.74, 2.79, 2.79, 3.08, 3.1]}, "largest_move_of_the_host_A": 0.18, "guest_Bader_charge_e": 1.56, "change_in_work_function_eV": -0.15, "segregation_energy_eV": -2.84}, "change_in_work_of_separation_eV_per_guest": {"r²SCAN": -1.57, "PBEsol": -1.61, "RPBE": -1.37}, "at_this_coverage": {"r²SCAN": {"J_m2": -0.31, "percent_of_the_clean_work": -8.9}}, "agreement": "The methods agree on the sign. In r²SCAN, PBEsol and RPBE it lowers the work of separation of the boundary. They span 0.24 eV, or 15% of the largest."}, "with_the_guest_left_where_that_cut_finds_it": "the same form"}, "structure": {"about": "The lowest form at the boundary, relaxed in r²SCAN, in Å, from the guest outwards. The boundary is normal to z.", "cell": [[9.084, 0.0, 0.0], [4.542, 9.029, 0.0], [0.0, 0.0, 28.266]], "atoms": "Mg 0.00 0.00 0.00; Si 0.00 -2.18 -1.47; Si 0.00 -2.18 1.47; Si 0.00 2.39 -1.41; Si 0.00 2.39 1.41; Si 2.30 1.10 -1.11; Si 2.30 1.10 1.11; Si -2.30 1.11 1.11; Si -2.30 1.11 -1.11; Si 0.00 0.04 2.82; Si 0.00 0.04 -2.82; W 2.28 -1.11 -2.27; W 2.28 -1.11 2.27; W -2.28 -1.11 2.27; W -2.28 -1.11 -2.27; Si 2.26 -3.41 1.12; Si 2.26 -3.41 -1.12; Si -2.27 -3.41 1.12; Si -2.27 -3.41 -1.12; Si 2.28 1.15 -3.57; Si 2.28 1.15 3.57; Si -2.28 1.15 -3.57; Si -2.28 1.15 3.57; W 0.00 -4.45 0.00; W 4.54 0.05 0.00; W 2.28 3.42 -2.24; W 2.28 3.42 2.24; W -2.28 3.42 -2.24; W -2.28 3.42 2.24; W 0.00 -2.24 -4.13; W 0.00 -2.24 4.13; W 0.00 2.29 -4.14; W 0.00 2.29 4.14; Si -4.54 -2.15 1.35; Si -4.54 -2.15 -1.35; Si 0.00 -4.49 -2.78; Si 0.00 -4.49 2.78; Si 4.54 2.36 -1.35; Si 4.54 2.36 1.35; Si 4.54 0.05 -2.77; Si 4.54 0.05 2.77; Si 2.27 -3.37 -3.57; Si 2.27 -3.37 3.57; Si -2.27 -3.37 3.57; Si -2.27 -3.37 -3.57; Si 2.27 -1.10 -4.79; Si 2.27 -1.10 4.79; Si -2.27 -1.10 -4.79; Si -2.27 -1.10 4.79; Si 0.00 0.04 -5.44; Si 0.00 0.04 5.44; Si 2.27 3.41 -4.78; Si 2.27 3.41 4.78; Si -2.27 3.41 -4.78; Si -2.27 3.41 4.78; W -4.54 -4.45 0.00; W -4.54 -2.23 4.12; W -4.54 -2.23 -4.12; W 4.54 2.30 -4.13; W 4.54 2.30 4.13; W 2.27 1.15 -6.13; W -2.27 1.15 -6.13; W 2.27 1.15 6.13; W -2.27 1.15 6.13; Si -4.54 -4.48 -2.76; Si -4.54 -4.48 2.77; Si 0.00 -4.48 -5.44; Si 0.00 -4.48 5.44; Si 4.54 0.04 -5.43; Si 4.54 0.04 5.44; Si 0.00 -2.24 -6.75; Si 0.00 -2.24 6.75; Si 0.00 2.28 -6.74; Si 0.00 2.28 6.74; W 2.27 -3.36 -6.13; W 2.27 -3.36 6.13; W -2.27 -3.36 -6.13; W -2.27 -3.36 6.13; Si 2.27 -1.10 -7.43; Si 2.27 -1.10 7.43; Si -2.27 -1.10 7.43; Si -2.27 -1.10 -7.43; W 0.00 0.02 8.05; W 0.00 0.02 -8.05; Si -4.54 -4.47 5.44; Si -4.54 -4.47 -5.44; Si -4.54 -2.24 6.73; Si -4.54 -2.24 -6.73; Si 4.54 2.27 -6.74; Si 4.54 2.27 6.74; Si 2.27 3.41 -7.43; Si 2.27 3.41 7.43; Si -2.27 3.41 -7.43; Si -2.27 3.41 7.43; Si 2.27 1.13 -8.72; Si 2.27 1.13 8.72; Si -2.27 1.13 -8.72; Si -2.27 1.13 8.72; W 0.00 -4.49 8.05; W 0.00 -4.49 -8.04; W 4.54 0.02 -8.04; W 4.54 0.02 8.04; Si 2.27 -3.38 -8.72; Si 2.27 -3.38 8.72; Si -2.27 -3.38 -8.72; Si -2.27 -3.38 8.72; Si 0.00 -2.24 9.39; Si 0.00 -2.24 -9.39; Si 0.00 2.27 -9.39; Si 0.00 2.27 9.39; W -4.54 -4.49 8.04; W -4.54 -4.49 -8.04; W 2.27 -1.12 -10.05; W 2.27 -1.12 10.05; W -2.27 -1.12 -10.05; W -2.27 -1.12 10.05; Si 0.00 0.02 -10.58; Si 0.00 0.02 10.58; Si -4.54 -2.24 9.38; Si -4.54 -2.24 -9.38; Si 4.54 2.27 -9.38; Si 4.54 2.27 9.38; W 2.27 3.40 -10.05; W 2.27 3.40 10.05; W -2.27 3.40 10.05; W -2.27 3.40 -10.05; Si 0.00 -4.50 -10.58; Si 0.00 -4.50 10.58; Si 4.54 0.02 -10.58; Si 4.54 0.02 10.58; Si -2.27 1.13 11.38; Si 2.27 1.13 11.38; Si -2.27 1.13 -11.38; Si 2.27 1.13 -11.38; Si 2.27 -3.39 11.38; Si -2.27 -3.39 11.38; Si -2.27 -3.39 -11.38; Si 2.27 -3.39 -11.38; W 0.00 -2.25 11.93; W 0.00 -2.25 -11.93; W 0.00 2.27 -11.93; W 0.00 2.27 11.93; Si -4.54 -4.50 10.58; Si -4.54 -4.50 -10.58; W -4.54 -2.25 11.93; W -4.54 -2.25 -11.93; W 4.54 2.27 -11.93; W 4.54 2.27 11.93; Si 0.00 0.07 -13.01; Si 0.00 0.07 13.01; Si -2.27 -1.21 -12.79; Si 2.27 -1.21 -12.79; Si -2.27 -1.21 12.79; Si 2.27 -1.21 12.79; Si -2.27 3.31 -12.79; Si 2.27 3.31 -12.79; Si -2.27 3.31 12.79; Si 2.27 3.31 12.79; Si 0.00 -4.45 -13.01; Si 0.00 -4.45 13.01; Si 4.54 0.07 -13.01; Si 4.54 0.07 13.01; W -2.27 1.09 14.13; W 2.27 1.09 14.13; Si -4.54 -4.45 -13.01; Si -4.54 -4.45 13.01; W -2.27 -3.43 14.13; W 2.27 -3.43 14.13"}, "run_times": ["relaxations with the learned potential PET-MAD, which propose the guest's sites, 3 runs (81 to 168 atoms): 46 to 96 s each on 16 vCPUs (AMD EPYC, Intel Xeon).", "r²SCAN relaxation, 12 runs (81 to 168 atoms): 29 to 1,593 s each on 8 vCPUs (AMD EPYC, AMD EPYC 9755, Intel Xeon).", "r²SCAN single point, with a search for lower electronic states, in the DFT code, 4 runs (81 atoms): 158 to 264 s each on 8 vCPUs (AMD EPYC).", "PBEsol stresses of the perfect crystal, for its lattice, in the DFT code (3 atoms): 22 s on 16 vCPUs (AMD EPYC).", "PBEsol single point, with a search for lower electronic states, in the DFT code, 4 runs (81 atoms): 87 to 204 s each on 8 vCPUs (AMD EPYC, Intel Xeon).", "RPBE stresses of the perfect crystal, for its lattice, in the DFT code (3 atoms): 25 s on 16 vCPUs (AMD EPYC).", "RPBE single point, with a search for lower electronic states, in the DFT code, 4 runs (81 atoms): 102 to 423 s each on 8 vCPUs (AMD EPYC, Intel Xeon).", "r²SCAN single point, with a search for lower electronic states, in the DFT code, 5 runs (168 to 432 atoms): 43 to 57 s each on one H100.", "r²SCAN single point, with a search for lower electronic states, in the DFT code, 2 runs (168 atoms): 519 to 616 s each on 16 vCPUs (AMD EPYC 9755, Intel Xeon).", "PBEsol single point, with a search for lower electronic states, in the DFT code (168 atoms): 241 s on 16 vCPUs (AMD EPYC).", "PBEsol single point, with a search for lower electronic states, in the DFT code, 2 runs (168 atoms): 26 to 46 s each on one H200.", "RPBE single point, with a search for lower electronic states, in the DFT code (168 atoms): 250 s on 16 vCPUs (AMD EPYC).", "RPBE single point, with a search for lower electronic states, in the DFT code (168 atoms): 21 s on one H200.", "PBEsol single point, with a search for lower electronic states, in the DFT code, 3 runs (168 to 432 atoms): 29 to 32 s each on one H100.", "RPBE single point, with a search for lower electronic states, in the DFT code, 4 runs (168 to 432 atoms): 27 to 31 s each on one H100.", "r²SCAN relaxation (432 atoms): 14 s on one H100."]}